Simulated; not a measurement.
{"formula": "Zn4(P2S6)3", "space_group": "C2/m", "property": "dielectric response", "method": {"name": "r²SCAN perturbation theory for the field, and r²SCAN+rVV10 finite displacements for the vibrations, at 0 K", "program": "dft", "known_error": "In our tests against measurements, in r²SCAN, electronic permittivities of main-group and closed-shell compounds were typically 4% too high (65 crystals), and static ones under 20 were 4% off (85, mostly measured at room temperature)."}, "notes": ["The indices and the reflectance, at normal incidence, hold well below the gap and above the vibrations, and the polarisability is by Clausius and Mossotti's relation. A single permittivity is a mean over directions, and the single index and the reflectance follow from the mean electronic permittivity. The principal indices are listed lowest first, and the birefringence is their spread.", "Tensors have x along a and y in the plane of a and b, and a Born tensor is that of the atom at its site's listed position, with a row for each direction of the field. An element's sites are numbered in the structure's order.", "The listed frequencies are harmonic, at Γ and transverse, with each degenerate set given once. Stability away from Γ wasn't calculated.", "The remaining notes are on the crystal's structure and ground state.", "The gap in r²SCAN+rVV10 is typically 20 to 30% too narrow, by our tests."], "structure": {"cell": {"a": 18.169, "b": 10.608, "c": 6.531, "beta": 95.74}, "sites": [["Zn", "8j", 0.1255, 0.1738, 0.1751], ["P", "4i", 0.0241, 0, 0.8495], ["P", "4i", 0.2805, 0, 0.1228], ["P", "4i", 0.3751, 0, 0.7923], ["S", "4i", 0.0733, 0, 0.3441], ["S", "4i", 0.2583, 0, 0.7954], ["S", "4i", 0.3966, 0, 0.119], ["S", "8j", 0.0804, 0.1621, 0.829], ["S", "8j", 0.0842, 0.3498, 0.3419], ["S", "8j", 0.2474, 0.3383, 0.7469]], "relaxed_in": "r²SCAN+rVV10", "starting_structure": "a measured one from the Crystallography Open Database"}, "values": {"static_permittivity": 6.47, "electronic_permittivity": 4.85, "ionic_permittivity": 1.62, "refractive_index": 2.2, "principal_refractive_indices": [2.05, 2.246, 2.306], "birefringence": 0.255, "reflectance_below_the_gap": 0.141, "electronic_polarisability_Å3_per_formula_unit": 84.1, "static_permittivity_tensor": [[6.96, 0, -0.57], [0, 7.53, 0], [-0.57, 0, 4.92]], "electronic_permittivity_tensor": [[4.93, 0, -0.29], [0, 5.32, 0], [-0.29, 0, 4.32]], "born_charges_e": [{"site": "Zn", "mean": 1.77, "tensor": [[2.0, 0.51, 0.42], [-0.29, 2.13, 0.51], [0.08, 0.09, 1.17]]}, {"site": "P1", "mean": 2.13, "tensor": [[2.66, 0, 0.44], [0, 2.63, 0], [0.35, 0, 1.09]]}, {"site": "P2", "mean": 2.52, "tensor": [[2.24, 0, -1.93], [0, 3.18, 0], [-1.19, 0, 2.15]]}, {"site": "P3", "mean": 2.7, "tensor": [[2.42, 0, -1.52], [0, 3.71, 0], [-1.24, 0, 1.97]]}, {"site": "S1", "mean": -1.33, "tensor": [[-1.76, 0, -0.37], [0, -1.34, 0], [-0.23, 0, -0.9]]}, {"site": "S2", "mean": -0.91, "tensor": [[-1.09, 0, 0.91], [0, -0.54, 0], [0.68, 0, -1.1]]}, {"site": "S3", "mean": -0.89, "tensor": [[-1.2, 0, 0.83], [0, -0.51, 0], [0.64, 0, -0.95]]}, {"site": "S4", "mean": -1.26, "tensor": [[-1.34, -0.69, -0.27], [-0.58, -1.53, -0.18], [-0.14, -0.06, -0.91]]}, {"site": "S5", "mean": -1.36, "tensor": [[-0.84, -0.43, 0.35], [-0.23, -2.53, 0.18], [0.3, 0.28, -0.7]]}, {"site": "S6", "mean": -1.26, "tensor": [[-1.45, 0.64, 0.33], [0.49, -1.64, -0.4], [0.26, -0.45, -0.7]]}], "infrared_active_frequencies_cm-1": [56, 70, 72, 83, 84, 87, 101, 108, 114, 136, 145, 160, 164, 170, 175, 197, 213, 222, 228, 259, 259, 275, 277, 297, 311, 312, 327, 349, 371, 394, 424, 453, 527, 549, 578, 599, 604, 614, 631], "permittivity_that_each_adds": [0.02, 0.02, 0.01, 0.01, 0.03, 0.01, 0.09, 0.04, 0.1, 0.11, 0.0, 0.01, 0.0, 0.02, 0.03, 0.02, 0.09, 0.0, 0.02, 0.07, 0.05, 0.01, 0.17, 0.0, 0.0, 0.07, 0.04, 0.0, 0.01, 0.05, 0.0, 0.01, 0.22, 0.02, 0.03, 0.18, 0.05, 0.01, 0.0], "other_optical_frequencies_cm-1": [57, 58, 60, 74, 75, 87, 88, 92, 94, 100, 123, 138, 146, 156, 160, 181, 197, 213, 217, 230, 241, 266, 267, 272, 273, 296, 302, 303, 315, 348, 371, 374, 395, 425, 521, 534, 552, 572, 595, 602, 609, 638], "highest_polar_longitudinal_frequency_cm-1": 640}, "ground_state": {"method": "r²SCAN+rVV10", "program": "dft", "energy_above_hull_meV_per_atom": 0, "magnetic_order": "none"}, "notes_on_the_results": {"notes": ["Light that passes straight through the layers has indices of 2.216 and 2.306, which differ by 0.090.", "For a field straight across the layers the static permittivity is 4.92. Of the 1.62 that the ions add to the mean permittivity, 0.22 comes from the vibration at 527 cm⁻¹ (kinetic energy 53% P and 47% S), 0.18 from that at 599 cm⁻¹ (60% P and 39% S) and 0.17 from that at 277 cm⁻¹ (81% S and 16% Zn). The lowest vibration that adds 0.1 or more is at 136 cm⁻¹ (49% Zn and 44% S), and adds 0.11. The polar vibrations' mean frequency, weighted by what each adds and taken over inverse squares, is 189 cm⁻¹. That leaves out those under 84 cm⁻¹, which together add only 0.05.", "The lowest optical vibration's kinetic energy is 88% S, and the highest one's 63% P and 37% S.", "The structure's symmetry forbids piezoelectricity."]}, "run_times": {"this_property": ["r²SCAN+rVV10 finite-difference Γ-point phonons with their ground state (28 atoms, 30 k-points): 7.8 min on 16 vCPUs (AMD EPYC).", "r²SCAN DFPT permittivity and Born charges with their ground state (28 atoms, 30 k-points, further k-points of its own for the field's response): 62 s on 16 vCPUs (AMD EPYC).", "Together these used 2.3 vCPU-hours."]}}